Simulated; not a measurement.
{"formula": "Pt5Se4", "space_group": "P2_1/c", "property": "relaxed structure and ground state", "method": {"name": "r²SCAN-L", "program": "VASP 6.6.1", "in_general": "The crystal is relaxed with density functional theory in VASP, a plane-wave PAW code, using r²SCAN-L, a meta-GGA functional that takes the density's Laplacian in place of the orbitals' kinetic energy, with spin. DFT starts from a learned potential's guess (PET-MAD or PET-OMat) where that lies near the starting structure, and from the starting structure too where the guess goes far. A few collinear magnetic orders are tried wherever a moment survives, and the relaxation keeps the starting symmetry unless such an order lowers it. All this is at 0 K, for perfectly ordered crystals, without zero-point energy, spin–orbit coupling, a Hubbard U or long-range dispersion forces. VASP gives the energies, forces and stresses, and our own optimiser moves the atoms and the cell, with the stress corrected for the finite cutoff. With moments it converges badly in VASP at these settings. In our tests on 16 small magnets a tenth of its runs failed, and only four crystals had a result after four or more hours on 16 CPUs. Four elements that it doesn't take here converged in it to energies that seem too low by over 0.1 eV per atom, and a compound could do the same.", "caveats": ["In our tests this functional took one or more elements, which it isn't run on, to energies that seem too low by over 0.1 eV per atom. A compound could do the same."]}, "values": {"volume_Å3_per_atom": 19.26, "density_g_per_cm3": 12.37, "formation_energy_eV_per_atom": -0.334, "band_gap_eV": 0.0, "magnetic_order": "none"}, "structure": {"cell": {"a": 6.669, "b": 4.682, "c": 11.333, "beta": 101.52}, "sites": [["Pt", "2a", 0, 0, 0], ["Pt", "4e", 0.223, 0.1618, 0.6713], ["Pt", "4e", 0.3315, 0.6681, 0.0022], ["Se", "4e", 0.0887, 0.1353, 0.3618], ["Se", "4e", 0.4853, 0.5385, 0.3556]], "relaxed_in": "r²SCAN-L", "starting_structure": "a measured one from the Crystallography Open Database", "before_relaxation": {"space_group": "P2_1/c", "cell": {"a": 6.577, "b": 4.61, "c": 11.122, "beta": 101.59}, "sites": [["Pt", "2a", 0, 0, 0], ["Pt", "4e", 0.223, 0.163, 0.674], ["Pt", "4e", 0.331, 0.67, 0.003], ["Se", "4e", 0.089, 0.132, 0.364], ["Se", "4e", 0.491, 0.532, 0.359]]}}, "measured": ["Measured at an unlisted temperature: a = 6.577 Å, b = 4.610 Å, c = 11.122 Å and β = 101.59° (Matković and Schubert, Journal of the Less Common Metals, 1977; COD 9012387). The relaxed volume is 5.0% larger. In the measured cell, the relaxed fractional coordinates put every atom within 0.06 Å of its measured place."], "notes_on_the_results": {"notes": ["Relaxed Pt₅Se₄: space group P2_1/c, 18 atoms in the primitive cell, 19.26 Å³ per atom, 12.37 g/cm³", "Neighbours: Pt1 has 2 Se at 2.47 Å and 4 Pt (2 at 2.70 and 2 at 2.71 Å). Pt2 has 4 Se (2 at 2.47, 1 at 2.62 and 1 at 2.67 Å) and 2 Pt at 2.67 and 2.71 Å [PtSe₄, with angles of 76 to 164°; 1 more Se at 3.44 Å]. Pt3 has 3 Se (1 at 2.48, 1 at 2.51 and 1 at 2.53 Å) and 3 Pt (1 at 2.67, 1 at 2.70 and 1 at 2.75 Å). Se1 has 4 Pt (2 at 2.47, 1 at 2.48 and 1 at 2.67 Å). Se2 has 4 Pt at 2.47 to 2.62 Å.", "Formation energy: −0.334 eV per atom, from fcc Pt (space group Fm-3m) and trigonal Se (space group P3_121).", "Magnetism: no moments. No lower state came from starting with parallel spins.", "Band gap (r²SCAN-L): none, so it is a metal. The density of states at the Fermi level, averaged over about 0.1 eV, is 0.30 per eV per atom."]}, "run_times": {"this_calculation": ["VASP, r²SCAN-L single point, 4 runs (18 atoms): from 2.7 min (18 k-points, spin-polarised, light settings) to 10 min (144 k-points) on 16 vCPUs (AMD EPYC), summing to 23 min.", "The learned potential PET-OMat, finite-difference Hessian to precondition DFT's relaxation (18 atoms): 10 s on 4 vCPUs (AMD EPYC).", "VASP, r²SCAN-L relaxation (18 atoms, 72 k-points, 4 steps): 7.5 min on 32 vCPUs (Intel Xeon).", "VASP, r²SCAN-L single point with band energies (18 atoms, 144 k-points, bands at 124 k-points): 8.2 min on 32 vCPUs (Intel Xeon).", "Together these used 14 vCPU-hours."]}}